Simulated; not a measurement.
{"step": "CHCHCCHCHCHCO* → CHCHCCHCHCHC* + O*", "face": "Rh(100)", "about": "Part of a network of reactions for the thermal atomic layer deposition of Rh on itself. The slab was cut from the crystal at rev-vdW-DF2's lattice (a = 3.811 Å), and is 7.6 Å thick, with its lowest 60% of atoms held. In rev-vdW-DF2 its surface energy is 14% above that of the lowest face that was tried, (111). In rev-vdW-DF2's tests of this slab with Cl, CO and an adatom, a finer k-mesh than the energies' moved an energy of adsorption by up to 0.01 eV (0.6%), a wider cell (where the site was the same) by 0.007 eV (0.4%), and more held layers by 0.02 eV (1.1%), where the percentages are of those energies' mean size.", "method": "Plane-wave PAW DFT in our DFT code. rev-vdW-DF2 made the structures and vibrations, from starts that learned potentials proposed, and r²SCAN+rVV10, optB88-vdW and RPBE are single points on those structures. optB88-vdW is close kin to rev-vdW-DF2, so their agreement shows little, and RPBE has no dispersion, so it binds large fragments too weakly. A star marks what is adsorbed. Each fragment is alone in its cell on a clean face, where a film that grows is crowded and rough. Energies are electronic, with no zero-point energy unless they say so. The slab is Rh80, with its lowest 48 atoms held, in a cell of 1.16 nm² by 25 Å, with a dipole correction. Its k-mesh is 2×2 shifted for structures and 3×3 for energies, which are extrapolated from a Gaussian smearing of 0.2 eV. Each energy had a search for lower electronic states. rev-vdW-DF2's also tested for a magnet, and the other methods have spin only where it found one. Wavenumbers are with the slab held still, so by the reduced mass the stretch of a bond to one of its atoms is too low, by up to about half where that atom is much the lighter. Reactants and products are each at their lowest found, and apart, from runs that aren't among those timed here. Atoms count as bonded within 1.22 times the sum of their covalent radii plus 0.1 Å, and hollows of different stacking aren't told apart.", "search": "The learned potential PET-MAD began 18 scans and 40 guesses with the bonds half made, and refined the lowest, which it also tried at 24 other places. Another learned potential climbed from 32 copies of the lowest tops. DFT tried 1 of the lowest paths, and a lower one may exist. Moves between sites and conformers are taken to be faster than the step. One calculator jumped between all these structures, which is the likely cause of any warning on its trajectory's energy.", "known_errors": ["Against 15 barriers of small molecules on Ru, Rh, Ir and NiAl, derived from measurements (three are those of functionals that match molecular beams, one of them RPBE), the mean absolute error was 0.41 eV (46% of the mean size) in rev-vdW-DF2, 0.50 (55%) in r²SCAN+rVV10, 0.35 (39%) in optB88-vdW and 0.16 (18%) in RPBE. On average rev-vdW-DF2 put the 7 from the gas 0.56 eV (77%) too low, the 5 splittings on the surface 0.29 eV (31%) too low and the 3 recombinations 0.28 eV (22%) too high. In rev-vdW-DF2, 29 differences between them of over 0.2 eV (0.87 on average) were 58% off, and 86% had the right sign. So rev-vdW-DF2 missed our pass mark (0.2 eV and 25%, with differences under 50% off and 85% right in sign). RPBE met it. Trends between faces are barely tested. No measured case had a halogen, a precursor or a large ligand, or was on Mo or a silicide.", "A random 162 steps were searched again on PET-MAD alone, about three times as hard and from another seed. In rev-vdW-DF2 its top was over 0.1 eV lower (about 14% of a typical barrier) in 24, and that much higher in 11. Only 10 of the lower ones were converged saddles that lead to the products, and those were at most 0.5 eV lower.", "As a test of the program alone, VASP made r²SCAN+rVV10 single points on the same structures for 1099 steps of smaller fragments without spin. Its barriers differed from our DFT code's by a mean 0.004 eV (0.6% of their mean size), and by at most 0.03."], "outcome": "The top is a saddle that was converged on DFT's forces, with a negative curvature along its mode. DFT relaxations from its two sides gave the structures before and after it. Those could stop at 0.05 eV/Å, so either may be a shelf and no true minimum.", "top_above_the_reactants_eV": {"rev-vdW-DF2": 1.49, "r²SCAN+rVV10": 1.61, "optB88-vdW": 1.47, "RPBE": 1.49, "range": "0.14 eV, 9% of their mean size (0.14 eV without RPBE)"}, "reaction_energy_eV": {"rev-vdW-DF2": 0.32, "r²SCAN+rVV10": 0.28, "optB88-vdW": 0.37, "RPBE": 0.37, "range": "0.09 eV, 27% of their mean size (0.09 eV without RPBE)", "signs": "agree"}, "rates": {"about": "By transition-state theory, at kT/h over the highest in free energy of the top and the two sides, with no tunnelling, diffusion or count of equivalent paths. Where two fragments meet, a constant is per site, and is to be multiplied by both coverages. The adsorbate's atoms vibrate harmonically on a rigid slab, with imaginary modes and those under 50 cm⁻¹ raised to that, which understates the entropy of what is loosely bound.", "°C": [200, 300, 400], "forward": {"rev-vdW-DF2_zero_point_change_to_the_top_eV": -0.06, "rev-vdW-DF2_prefactor_over_the_top_at_300_°C_per_s": "5.6e+12", "log10_rate_constant_per_s": {"rev-vdW-DF2": [-2.6, 0.1, 2.0], "r²SCAN+rVV10": [-3.8, -0.9, 1.2], "optB88-vdW": [-2.3, 0.3, 2.2], "RPBE": [-2.6, 0.1, 2.0], "range": [1.5, 1.2, 1.0], "range_without_RPBE": [1.5, 1.2, 1.0]}}, "backward": {"rev-vdW-DF2_zero_point_change_to_the_top_eV": 0.03, "rev-vdW-DF2_prefactor_over_the_top_at_300_°C_per_s": "1.2e+12", "log10_rate_constant_per_s": {"rev-vdW-DF2": [-0.8, 1.5, 3.0], "r²SCAN+rVV10": [-2.4, 0.1, 1.9], "optB88-vdW": [0.1, 2.1, 3.6], "RPBE": [-0.2, 1.9, 3.4], "range": [2.5, 2.0, 1.7], "range_without_RPBE": [2.5, 2.0, 1.7]}}}, "in_rev-vdW-DF2": {"apart": {"CHCHCCHCHCHCO*": "C to 2 Rh (×3); C to 1 Rh (×4); O to 2 Rh", "CHCHCCHCHCHC*": "C to 4 Rh; C to 1 Rh (×4); C to 2 Rh (×2)", "O*": "O to 4 Rh"}, "along_the_path": {"before": {"eV_against_the_top_on_the_structures_mesh": -1.46, "parting_C12–O13_Å": 1.34, "bonded": "C to 2 Rh (×3); C to 1 Rh (×4); O to 2 Rh"}, "top": {"eV_against_the_top_on_the_structures_mesh": 0.0, "parting_C12–O13_Å": 2.22, "bonded": "C to 2 Rh (×3); C to 1 Rh (×4); O to 2 Rh"}, "after": {"eV_against_the_top_on_the_structures_mesh": -0.16, "parting_C12–O13_Å": 3.04, "bonded": "C to 2 Rh (×3); C to 1 Rh (×4); O to 2 Rh"}}, "at_the_top": {"bonds_to_the_slab_Å": {"C1–Rh(s)": [2.0, 2.12], "C3–Rh(s)": [2.29], "C5–Rh(s)": [2.05, 2.08], "C6–Rh(s)": [2.21], "C8–Rh(s)": [2.22], "C10–Rh(s)": [2.18], "C12–Rh(s)": [1.88, 1.95], "O13–Rh(s)": [1.92, 1.95]}, "own_bonds_Å": {"C1–C3": 1.42, "C3–C5": 1.45, "C5–C6": 1.44, "C6–C8": 1.46, "C8–C10": 1.47, "C10–C12": 1.41}, "bader_charge_e": -1.24, "bader_charges_e": {"C1": -0.22, "C3": -0.06, "C5": -0.17, "C6": -0.07, "C8": -0.07, "C10": -0.06, "C12": -0.16, "O13": -0.7}, "work_function_eV": {"clean": 5.37, "with_it": 4.73}, "d_band_centre_of_the_bonded_atoms_when_clean_eV": -1.69, "largest_move_of_a_slab_atom_Å": 0.32, "wavenumbers_cm-1": "252i 130 195 266 311 329 357 386 395 423 444 473 481 514 533 569 579 711 739 750 804 856 879 908 986 1052 1139 1152 1174 1200 1278 1337 1361 1388 2967 2995 3010 3030 3060", "structure_Å": "C1 0.00 0.00 1.61; H2 0.00 0.91 2.22; C3 -0.71 -1.14 2.06; H4 -1.40 -1.04 2.91; C5 -0.39 -2.49 1.63; C6 -1.20 -3.59 2.09; H7 -2.10 -3.36 2.67; C8 -0.77 -4.98 2.13; H9 -1.36 -5.64 2.78; C10 0.68 -5.24 2.10; H11 1.11 -6.00 2.76; C12 1.46 -4.31 1.38; O13 3.68 -4.33 1.43; Rh(s) 1.26 -0.18 0.06; Rh(s) -1.51 -0.19 0.14; Rh(s) 1.17 -2.81 0.29; Rh(s) -1.59 -2.93 0.02; Rh(s) -1.44 -5.62 0.12; Rh(s) 1.24 -5.71 0.05; Rh(s) 3.89 -2.90 0.13; Rh(s) 3.94 -5.69 0.10"}}, "run_times": ["a search for a fragment's poses with the learned potential PET-MAD (93 atoms): 998 s on 16 vCPUs (AMD EPYC).", "a search for a step's saddles with the learned potential PET-MAD (93 atoms): 1,758 s on 16 vCPUs (AMD EPYC).", "rev-vdW-DF2 search for a saddle and its ends in our DFT code, with the learned potential PET-MAD choosing the steps (93 atoms): 427 s on 16 vCPUs (AMD EPYC).", "rev-vdW-DF2 relaxation of a slab in our DFT code (80 atoms): 67 s on 16 vCPUs (Intel Xeon).", "rev-vdW-DF2 single point on a slab in our DFT code, with a search for lower electronic states, 3 runs (80 to 93 atoms): 36 to 638 s each on 16 vCPUs (AMD EPYC, Intel Xeon).", "r²SCAN+rVV10 single point on a slab in our DFT code, with a search for lower electronic states, 2 runs (80 to 93 atoms): 157 to 191 s each on 16 vCPUs (AMD EPYC).", "optB88-vdW single point on a slab in our DFT code, with a search for lower electronic states, 2 runs (80 to 93 atoms): 69 to 129 s each on 16 vCPUs (AMD EPYC, Intel Xeon).", "RPBE single point on a slab in our DFT code, with a search for lower electronic states, 2 runs (80 to 93 atoms): 71 to 153 s each on 16 vCPUs (AMD EPYC, Intel Xeon).", "searches for saddles and their ends with a learned potential, and not DFT (93 atoms): 23 s on one shared H100.", "rev-vdW-DF2 force constants of an adsorbate by finite differences in our DFT code, 3 runs (93 atoms): 433 to 2,021 s each on 16 vCPUs (AMD EPYC, Intel Xeon)."]}